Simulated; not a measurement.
{"formula": "FeNiCu2", "space_group": "P4mm", "property": "relaxed structure and formation energy", "method": {"name": "r²SCAN", "program": "dft", "known_error": "On magnetic metals in our tests, it missed measured formation enthalpies by 0.08 eV per atom and volumes by 2% on average. Its competing phases and elements may have used any of our builds. Put on one zero, their energies agreed within 0.13 meV per atom in nine of ten, but about one magnetic run in fifty ended in another state."}, "notes": ["A learned potential took the relaxation's first steps, and DFT finished it. No distortion of lower symmetry was looked for, except any that an order of spins or orbitals brings, so the crystal may be unstable against one.", "The hull is built from a list of measured and predicted phases of these elements, in the same method. Most of those were relaxed by a learned potential and then loosely by DFT, which in a few left the potential's cell as it was.", "In our tests the cohesive energies of 22 transition metals missed by 0.4 eV per atom on average, and a compound carries its elements' errors in proportion.", "The states at the Fermi level are averaged over about 0.1 eV.", "A label such as Cu1 counts that element's sites, in the structure's order.", "The formation energy is relative to ferromagnetic bcc Fe, ferromagnetic fcc Ni and fcc Cu.", "Our list of phases has no other structure of this formula, so none was compared.", "r²SCAN puts the magnetic metals Cr, Fe and Co too low in energy beside many of their compounds, so one that has been made can seem unstable, most of all where that element is among its competing phases. In our tests, the formation energies of CoSb, Co₂P, Zr₂Co, HfCo₂, FeGe, FeSi and Cr₃Si lay about 0.1 to 0.2 eV per atom above measured ones, but those of Pt's alloys with Cr or Fe (CrPt₃, FePt, FePt₃ and Fe₃Pt) lay about as far below.", "r²SCAN can give a metal moments that are too large, or that the real one lacks, and can choose the wrong order."], "structure": {"cell": {"a": 2.525, "c": 7.123}, "sites": [["Fe", "1a", 0, 0, 0], ["Ni", "1b", 0.5, 0.5, 0.2412], ["Cu", "1a", 0, 0, 0.4868], ["Cu", "1b", 0.5, 0.5, 0.7378]], "relaxed_in": "r²SCAN", "before_relaxation": {"source": "a calculated one from the Alexandria database", "space_group": "P4mm", "cell": {"a": 2.531, "c": 7.253}, "sites": [["Fe", "1a", 0, 0, 0], ["Ni", "1b", 0.5, 0.5, 0.2392], ["Cu", "1a", 0, 0, 0.4875], ["Cu", "1b", 0.5, 0.5, 0.7418]]}}, "values": {"formation_energy_eV_per_atom": 0.027, "energy_above_hull_meV_per_atom": 79, "cohesive_energy_eV_per_atom": 4.25, "band_gap_eV": 0.0, "states_at_fermi_level_per_eV_per_atom": 0.52, "unenhanced_sommerfeld_coefficient_mJ_per_K2_per_mol_of_atoms": 1.23, "density_g_per_cm3": 8.83, "volume_Å3_per_atom": 11.35, "magnetic_order": "ferromagnetic", "kind_of_order_is_decided_in_this_method": true, "net_moment_μB_per_formula_unit": 3.5, "dimensions_of_bonding": 3, "is_polar": true, "nearest_neighbours_Å": {"Fe–Ni": 2.48, "Ni–Cu": 2.5, "Cu–Cu": 2.53}, "neighbours": {"Fe": "4 Ni at 2.48 Å, 4 Fe at 2.53 Å and 4 Cu at 2.58 Å [cuboctahedron]", "Ni": "4 Fe at 2.48 Å, 4 Cu at 2.50 Å and 4 Ni at 2.53 Å [cuboctahedron]", "Cu1": "4 Ni at 2.50 Å and 8 Cu at 2.53 Å [cuboctahedron]", "Cu2": "8 Cu at 2.53 Å and 4 Fe at 2.58 Å [cuboctahedron]"}, "lowest_mixture_of_other_formulas": [{"formula": "FeNi", "space_group": "P4/mmm", "share_of_atoms": 0.5, "formation_energy_eV_per_atom": -0.105, "structure_is_from": "the Materials Project"}, {"formula": "Cu", "share_of_atoms": 0.5}], "energy_above_that_mixture_meV_per_atom": 79}, "run_times": {"relaxation_and_ground_state": ["The learned potential PET-OMat, first guess at the structure, which DFT may not use (4 atoms): 8 s on 4 vCPUs (AMD EPYC).", "r²SCAN single point, 15 runs: from 7 s (4 atoms, 726 k-points, light settings) to 67 s (16 atoms, 196 k-points, spin-polarised, light settings) on 4 vCPUs, summing to 5.6 min.", "r²SCAN single point, 5 runs (spin-polarised): from 18 s (16 atoms, 192 k-points, light settings) to 62 s (16 atoms, 1,352 k-points) on 16 vCPUs (AMD EPYC), summing to 2.4 min.", "r²SCAN relaxation (4 atoms, 864 k-points, spin-polarised, 6 steps): 31 s on 4 vCPUs (AMD EPYC).", "r²SCAN relaxation, 5 runs (spin-polarised): from 20 s (8 atoms, 968 k-points, 6 steps) to 1.7 min (16 atoms, 1,352 k-points, 4 steps) on 16 vCPUs, summing to 3.5 min.", "r²SCAN single point with band energies (4 atoms, 5,408 k-points, bands at 403 k-points, spin-polarised): 30 s on 16 vCPUs (AMD EPYC).", "Together these used 2.1 vCPU-hours."]}}